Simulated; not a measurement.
{"formula": "InSiTe3", "space_group": "P-31m", "property": "Seebeck coefficient against doping and temperature", "of": {"carriers": "holes"}, "method": {"name": "Boltzmann equation at a constant relaxation time, on HSE06's bands with spin–orbit coupling, as our own script fitted them to its levels and r²SCAN's", "program": "The DFT code and BoltzTraP2 26.3.1", "known_error": "In our tests on 16 doped crystals with gaps under 1 eV in r²SCAN, it missed 66 measured coefficients by 20 μV/K in the median, and nine in ten by under 70."}, "notes": ["BoltzTraP2 interpolated the bands from 242 k-points that symmetry leaves distinct, and misses further points near the edges by about 2 meV.", "Each mass is that of one parabolic band with as many holes and the same conductivity or Seebeck coefficient. Those are of the holes alone, and count the undoped crystal's own among them.", "The values without an axis are for grains of all orientations side by side.", "While one sign of carrier conducts, the coefficient depends on how the relaxation time changes with energy, and not on its length. The second set of values has scattering in proportion to the density of states, which in doped crystals missed measurements by more, nearly always falling short, and sometimes had the wrong sign.", "Doping only moves the Fermi level in the static crystal's bands, which is crude at 10²¹ per cm³. Phonon drag and polarons are left out, and whether the crystal can be so doped or so heated isn't calculated.", "The remaining notes are on the crystal's structure and ground state.", "Without spin–orbit coupling, a narrow gap in r²SCAN+rVV10 of a compound of Sb, Te, Hg or Tl can be too wide as well as too narrow.", "With spin–orbit coupling a gap in r²SCAN+rVV10 is usually too narrow, so it needn't be nearer the real one than the gap without."], "caution": "Some of these results are doubtful; see the notes after them.", "structure": {"cell": {"a": 7.077, "c": 7.213}, "sites": [["In", "2c", "1/3", "2/3", 0], ["Si", "2e", 0, 0, 0.1602], ["Te", "6k", 0.3388, 0, 0.2626]], "relaxed_in": "r²SCAN+rVV10", "starting_structure": "a calculated one from the Materials Project"}, "values": {"net_doping_per_cm3": [1e+18, 1e+19, 1e+20, 1e+21], "seebeck_coefficient_microvolt_per_K": {"300 K": [374, 195, 107, 66], "600 K": [551, 361, 210, 106], "900 K": [287, 459, 284, 135]}, "seebeck_coefficient_with_scattering_by_density_of_states_microvolt_per_K": {"300 K": [298, 116, -10, 2], "600 K": [414, 220, 55, 3], "900 K": [260, 304, 126, 18]}, "seebeck_coefficient_by_axis_microvolt_per_K": {"a": {"300 K": [372, 193, 100, 59], "600 K": [540, 349, 196, 93], "900 K": [336, 443, 267, 120]}, "c": {"300 K": [389, 217, 161, 88], "600 K": [636, 448, 289, 143], "900 K": [121, 527, 353, 175]}}, "conductivity_over_relaxation_time_1e18_per_ohm_m_s": {"300 K": [0.092, 0.87, 6.2, 35], "600 K": [0.061, 0.59, 4.9, 31], "900 K": [0.071, 0.41, 3.8, 27]}, "conductivity_over_relaxation_time_by_axis_1e18_per_ohm_m_s": {"a": {"300 K": [0.13, 1.2, 8.3, 40], "600 K": [0.08, 0.77, 6.2, 35], "900 K": [0.082, 0.5, 4.5, 30]}, "c": {"300 K": [0.022, 0.21, 2.0, 25], "600 K": [0.022, 0.22, 2.2, 24], "900 K": [0.048, 0.23, 2.2, 22]}}, "undoped_seebeck_coefficient_microvolt_per_K": {"600 K": -75, "900 K": -139}, "undoped_seebeck_coefficient_with_scattering_by_density_of_states_microvolt_per_K": {"600 K": 212, "900 K": -57}, "undoped_seebeck_coefficient_by_axis_microvolt_per_K": {"a": {"600 K": 77, "900 K": -64}, "c": {"600 K": -506, "900 K": -318}}, "undoped_conductivity_over_relaxation_time_1e18_per_ohm_m_s": {"600 K": 0.0023, "900 K": 0.064}, "undoped_conductivity_over_relaxation_time_by_axis_1e18_per_ohm_m_s": {"a": {"600 K": 0.0025, "900 K": 0.067}, "c": {"600 K": 0.0018, "900 K": 0.056}}, "undoped_carriers_of_each_sign_per_cm3": {"600 K": 1.7e+16, "900 K": 5.9e+17}, "fermi_level_below_the_valence_band_top_eV": {"300 K": [-0.04, 0.03, 0.14, 0.29], "600 K": [-0.17, -0.05, 0.08, 0.26], "900 K": [-0.34, -0.18, 0.01, 0.23]}, "conductivity_mass_in_electron_masses": {"300 K": [0.31, 0.32, 0.45, 0.8], "600 K": [0.47, 0.48, 0.58, 0.9], "900 K": [0.68, 0.69, 0.75, 1.0]}, "seebeck_mass_in_electron_masses": {"300 K": [0.39, 0.43, 0.84, 2.2], "600 K": [0.79, 0.83, 1.1, 1.9], "900 K": [1.2, 1.3, 1.4, 1.7]}, "highest_power_factor_over_relaxation_time_1e10_W_per_m_K2_s": {"300 K": 15, "600 K": 36, "900 K": 51}, "doping_at_that_power_factor_per_cm3": {"300 K": 9e+20, "600 K": 7e+20, "900 K": 7e+20}, "seebeck_coefficient_at_that_power_factor_microvolt_per_K": {"300 K": 68, "600 K": 120, "900 K": 154}, "with_a_coefficient_of_at_least_100_microvolt_per_K": {"highest_power_factor_over_relaxation_time_1e10_W_per_m_K2_s": {"300 K": 8.1}, "doping_at_that_power_factor_per_cm3": {"300 K": 1e+20}, "seebeck_coefficient_at_that_power_factor_microvolt_per_K": {"300 K": 100}}, "gap_of_these_bands_eV": 0.81}, "ground_state": {"method": "r²SCAN+rVV10", "program": "dft", "energy_above_hull_meV_per_atom": 0, "magnetic_order": "none"}, "notes_on_the_results": {"notes": ["The bands are r²SCAN's, corrected by a fit to HSE06's own levels at 37 k-points. Near the edges the fit misses a point that is left out of it by about 4 meV, on average.", "The bands have a gap of 0.81 eV, against a gap of 0.57 eV in r²SCAN with spin–orbit coupling.", "Within 0.3 eV of their top, the valence bands have maxima at A (one valley), at a point near k = (0.33, 0.33, 0.05) (2 valleys, 0.12 eV lower) and at a point near k = (0.33, 0.33, 0.13) (2 valleys, 0.23 eV lower). Here k is in the reciprocal axes of the conventional cell. Valleys with a barrier of under 15 meV between them count as one.", "The undoped crystal's own electrons and holes change the coefficient by 10 μV/K or more up to 10¹⁸ per cm³ at 900 K, and the second set's often at heavier doping and lower temperature too. Those values hang on the gap, and on giving electrons and holes the same relaxation time.", "The undoped values hang on the gap, and the coefficient above all on the assumption that electrons and holes have the same relaxation time. At 600 K the two sets disagree even in its sign, so the bands alone don't settle it. At 600 K they hold only for a perfect crystal, since a real one's defects can outnumber so few carriers. At 300 K the gap is too wide for the sums to give them.", "The highest power factor is sought among the dopings of 10¹⁷ to 10²¹ per cm³ that give the coefficient the carriers' own sign, and leave the Fermi level within 0.5 eV of the gap. At 300 K its coefficient is under 100 μV/K in size, so the carriers' own conduction of heat would leave a poor thermoelectric."]}, "run_times": {"this_property": ["r²SCAN single point, 2 runs (10 atoms): 6 s (4×4×4 k-mesh) and 7 s (150 k-points) on 4 vCPUs (AMD EPYC).", "r²SCAN single point with band energies (10 atoms, 81 k-points, bands at 66 k-points): 9 s on 16 vCPUs (Intel Xeon).", "r²SCAN single point with band energies, 3 runs (10 atoms, 81 k-points): from 17 s (bands at 21 k-points) to 24 s (bands at 33 k-points) on 4 vCPUs (Intel Xeon), summing to 61 s.", "r²SCAN+SOC single point with band energies, 7 runs (10 atoms, 4×4×4 k-mesh): from 23 s (bands at 19 k-points) to 4.0 min (bands at 111 k-points) on 16 vCPUs, summing to 8.9 min.", "Gaussian-process model of a hybrid's correction to the bands, 3 runs: 1 s each on 4 vCPUs (Intel Xeon), summing to 3 s.", "HSE06+SOC single point with band energies, 3 runs (10 atoms, 3×3×3 k-mesh, light settings): from 12 min (bands at 9 k-points) to 14 min (bands at 12 k-points) on 32 vCPUs (AMD EPYC), summing to 39 min.", "BoltzTraP2, band interpolation and Boltzmann transport (10 atoms, 7 bands, 242 irreducible k-points): 7 s on 4 vCPUs (Intel Xeon).", "BoltzTraP2, band interpolation and search for valleys (10 atoms, 7 bands, 242 irreducible k-points): 6 s on 4 vCPUs (Intel Xeon).", "Together these used 23 vCPU-hours."]}}